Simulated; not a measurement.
{"formula": "BaPdSe2", "space_group": "Cmcm", "property": "spin–orbit splittings at the band edges", "method": {"name": "r²SCAN with spin–orbit coupling", "program": "dft", "known_error": "In our tests on 11 semiconductors with no atom heavier than tellurium, r²SCAN's split-off energies were typically 5% under the measured ones (in Carrier and Wei, arXiv:cond-mat/0403409), while its gaps are usually too narrow, and its spin splittings have had only one test against measurement (Sakano et al., arXiv:1205.3005)."}, "notes": ["The bands, and so the gap, were made self-consistent with spin–orbit coupling, with no atom moved.", "The crystal has an inversion, which with time reversal keeps every level twofold, so no band's spins are split.", "Coordinates of k are in the reciprocal axes of the conventional cell."], "caution": "The crystal's structure or ground state is in some doubt; see the notes after the results.", "structure": {"cell": {"a": 7.083, "b": 11.057, "c": 5.739}, "sites": [["Ba", "4c", 0, 0.3513, 0.25], ["Pd", "4a", 0, 0, 0], ["Se", "8g", 0.2401, 0.1004, 0.25]], "relaxed_in": "r²SCAN+rVV10", "starting_structure": "a calculated one from the Alexandria database"}, "values": {"r²SCAN_gap_without_the_coupling_eV": 0.23, "r²SCAN_gap_with_the_coupling_eV": 0.22, "valence_top_at": "near k = (0, 0.5, 0)", "conduction_bottom_at": "Γ", "valence_spin_splitting_meV": 0, "valence_spin_splitting_coefficient_α_eV_Å": 0, "conduction_spin_splitting_meV": 0, "conduction_spin_splitting_coefficient_α_eV_Å": 0}, "ground_state": {"method": "r²SCAN+rVV10", "program": "dft", "energy_above_hull_meV_per_atom": 32, "magnetic_order": "none"}, "notes_on_the_results": {"notes": ["Without the coupling, neither edge is a threefold level that lies clear of the other bands, so no split-off energy is given.", "The remaining notes are on the crystal's structure and ground state.", "In r²SCAN+rVV10, a gap as narrow as this crystal's is often half the real one, or less."]}, "run_times": {"this_property": ["r²SCAN single point, 2 runs (8 atoms): 8 s (48 k-points) and 23 s (192 k-points) on 4 vCPUs (AMD EPYC).", "r²SCAN single point with band energies (8 atoms, 96 k-points, bands at 115 k-points): 14 s on 16 vCPUs (AMD EPYC).", "r²SCAN single point with band energies (8 atoms, 96 k-points, bands at 11 k-points): 12 s on 4 vCPUs (AMD EPYC).", "r²SCAN+SOC single point with band energies (8 atoms, 72 k-points, with a search for the band edges over many further k-points): 12 s on 16 vCPUs (AMD EPYC).", "Together these used 9.8 vCPU-minutes."]}}